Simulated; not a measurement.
{"series": "A molecule breaks one of a surface atom's bonds (the etchant: HX; the proton's relay: none; the surface: β-Si₃N₄(0001) with 6.0 X and 6.0 NH per nm²; the site: 1; the bond: to *N (a back bond); the atom's end groups: X; the atom's bonds to the solid: 3)", "what_changes": "the halogen X", "about": "These values are gathered from the members' own records, and the series may have further members that aren't given here. A pair of members is compared in the methods that have both. The methods disagree on it if two put it in opposite orders, each by more than any stated margin, and it's otherwise too close to tell if one is within that margin. Signs are counted likewise. A percentage is null where the mean size is within the margin. Agreement between methods doesn't show that they're right.", "quantities": [{"quantity": "the adsorption energy, in eV", "methods_and_checks": ["Plane-wave PAW DFT on slabs in VASP 6.6.1, with no zero-point terms. A learned potential proposed the structures, r²SCAN+rVV10 converged them, and any other method is a single point on those. Where 17 saddles from the same search were set against experiments, mostly for small molecules on silicon and metals, r²SCAN+rVV10's energy from the gas was off by 0.38 eV on average (70% of their mean size), and too low in 16. Against seven measured activation energies of eliminations from silanes, halodisilanes and germanes in the gas, r²SCAN+rVV10 with zero-point terms was off by 0.18 eV on average (8%), and missed our mark on the changes between like reactions (0.28 eV off, or about 100% of their mean size). On those molecules ωB97M-V (7%) and CCSD(T) (5%) met our marks. The highest step of one atom's removal didn't predict the measured activation energies of eight whole etches of Si and SiO₂, and missed our mark. Three of those, all by halogens or their atoms, had a stage for which no path to a stable product was found, and the other five were off by 0.8 eV on average (about 80%). These checks, and any counts of repeated searches, are from calculations in our DFT code, another code. The quickest 26 of 28 steps that were searched afresh in both codes had the same sort of outcome, though in one a search found only a part of the path. Their r²SCAN+rVV10 barriers and other energies differed by a mean 0.018 eV (under 2%), and by at most 0.05 eV but for two reaction energies (0.13 and 0.28 eV), whose searches probably found different products. The other 2 weren't compared. RPBE has no dispersion term, so can put a state that dispersion binds, as it does a large adsorbed molecule, far too high. The methods' agreement is therefore also counted without it. A value “on a cluster” is a hybrid's on the slab, corrected to the named method on a cluster that is cut from it, and so isn't independent of that hybrid's."], "members": [{"member": "F", "note": "Its own record lists a doubt.", "r²SCAN+rVV10": -0.39, "HSE06-D3(BJ)": -0.32, "rev-vdW-DF2": -0.32, "RPBE": -0.02}, {"member": "Cl", "note": "Its own record lists a doubt. Its path starts with one bond already parted, for which no saddle was located.", "r²SCAN+rVV10": -0.16, "HSE06-D3(BJ)": -0.18, "rev-vdW-DF2": -0.16, "RPBE": 0.03, "ωB97M-V on a cluster": -0.15}], "agreement": {"margin": 0.03, "all methods but RPBE and ωB97M-V on a cluster": {"on_each_member's_sign": {"agree": 2, "disagree": 0}, "on_each_pair's_order": {"agree": 1, "disagree": 0}}, "all methods": {"on_each_member's_sign": {"agree": 0, "disagree": 0, "too_close_to_tell": 2}, "on_each_pair's_order": {"agree": 1, "disagree": 0}}, "HSE06-D3(BJ) against r²SCAN+rVV10": {"on_each_member's_sign": {"agree": 2, "disagree": 0}, "on_each_pair's_order": {"agree": 1, "disagree": 0}, "mean_difference": 0.025, "mean_absolute_difference_as_percent_of_the_mean_size": 16.4, "mean_absolute_difference_in_changes_between_members_as_percent_of_their_mean_size": 39.1}, "rev-vdW-DF2 against r²SCAN+rVV10": {"on_each_member's_sign": {"agree": 2, "disagree": 0}, "on_each_pair's_order": {"agree": 1, "disagree": 0}, "mean_difference": 0.035, "mean_absolute_difference_as_percent_of_the_mean_size": 12.7, "mean_absolute_difference_in_changes_between_members_as_percent_of_their_mean_size": 30.4}, "RPBE against r²SCAN+rVV10": {"on_each_member's_sign": {"agree": 0, "disagree": 0, "too_close_to_tell": 2}, "on_each_pair's_order": {"agree": 1, "disagree": 0}, "mean_difference": 0.28, "mean_absolute_difference_as_percent_of_the_mean_size": 101.8, "mean_absolute_difference_in_changes_between_members_as_percent_of_their_mean_size": 78.3}}}, {"quantity": "the reaction energy, in eV", "methods_and_checks": ["Plane-wave PAW DFT on slabs in VASP 6.6.1, with no zero-point terms. A learned potential proposed the structures, r²SCAN+rVV10 converged them, and any other method is a single point on those. Where 17 saddles from the same search were set against experiments, mostly for small molecules on silicon and metals, r²SCAN+rVV10's energy from the gas was off by 0.38 eV on average (70% of their mean size), and too low in 16. Against seven measured activation energies of eliminations from silanes, halodisilanes and germanes in the gas, r²SCAN+rVV10 with zero-point terms was off by 0.18 eV on average (8%), and missed our mark on the changes between like reactions (0.28 eV off, or about 100% of their mean size). On those molecules ωB97M-V (7%) and CCSD(T) (5%) met our marks. The highest step of one atom's removal didn't predict the measured activation energies of eight whole etches of Si and SiO₂, and missed our mark. Three of those, all by halogens or their atoms, had a stage for which no path to a stable product was found, and the other five were off by 0.8 eV on average (about 80%). These checks, and any counts of repeated searches, are from calculations in our DFT code, another code. The quickest 26 of 28 steps that were searched afresh in both codes had the same sort of outcome, though in one a search found only a part of the path. Their r²SCAN+rVV10 barriers and other energies differed by a mean 0.018 eV (under 2%), and by at most 0.05 eV but for two reaction energies (0.13 and 0.28 eV), whose searches probably found different products. The other 2 weren't compared. RPBE has no dispersion term, so can put a state that dispersion binds, as it does a large adsorbed molecule, far too high. The methods' agreement is therefore also counted without it. A value “on a cluster” is a hybrid's on the slab, corrected to the named method on a cluster that is cut from it, and so isn't independent of that hybrid's."], "members": [{"member": "F", "note": "Its own record lists a doubt. It's to the lowest product found, which is at another bond or site than the path. The path's own is +0.01 eV in r²SCAN+rVV10. ", "r²SCAN+rVV10": -0.34, "HSE06-D3(BJ)": -0.14, "rev-vdW-DF2": -0.18, "RPBE": 0.08}, {"member": "Cl", "note": "Its own record lists a doubt. It's to the lowest product found, which is at another bond or site than the path. The path's own is +2.56 eV in r²SCAN+rVV10.", "r²SCAN+rVV10": 0.95, "HSE06-D3(BJ)": 1.01, "rev-vdW-DF2": 0.93, "RPBE": 1.39}], "agreement": {"margin": 0.03, "all methods but RPBE": {"on_each_member's_sign": {"agree": 2, "disagree": 0}, "on_each_pair's_order": {"agree": 1, "disagree": 0}}, "all methods": {"on_each_member's_sign": {"agree": 1, "disagree": 1}, "on_each_pair's_order": {"agree": 1, "disagree": 0}}, "HSE06-D3(BJ) against r²SCAN+rVV10": {"on_each_member's_sign": {"agree": 2, "disagree": 0}, "on_each_pair's_order": {"agree": 1, "disagree": 0}, "mean_difference": 0.13, "mean_absolute_difference_as_percent_of_the_mean_size": 20.2, "mean_absolute_difference_in_changes_between_members_as_percent_of_their_mean_size": 10.9}, "rev-vdW-DF2 against r²SCAN+rVV10": {"on_each_member's_sign": {"agree": 2, "disagree": 0}, "on_each_pair's_order": {"agree": 1, "disagree": 0}, "mean_difference": 0.07, "mean_absolute_difference_as_percent_of_the_mean_size": 14.0, "mean_absolute_difference_in_changes_between_members_as_percent_of_their_mean_size": 14.0}, "RPBE against r²SCAN+rVV10": {"on_each_member's_sign": {"agree": 1, "disagree": 1}, "on_each_pair's_order": {"agree": 1, "disagree": 0}, "mean_difference": 0.43, "mean_absolute_difference_as_percent_of_the_mean_size": 66.7, "mean_absolute_difference_in_changes_between_members_as_percent_of_their_mean_size": 1.6}}}]}